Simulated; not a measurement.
{"formula": "V2Ni9Cu", "space_group": "P4/mmm", "property": "electric field gradients and quadrupole couplings", "method": {"name": "r²SCAN", "program": "our DFT code", "known_error": "In our tests on 74 crystals, none a known magnet or with a U, 83 quadrupole couplings lay typically 10% from the measured ones, but small ones can be far off, and in four salts with nearly degenerate d orbitals Fe's Mössbauer splittings were mostly 1.6 to 3 times too large."}, "notes": ["The gradients are for atoms at rest. Vzz is the tensor's principal value of largest size. A coupling is the size of eQVzz/h, for the isotope's tabulated quadrupole moment Q (Stone, IAEA, INDC(NDS)-0833, 2021). A site's number counts its element's sites in the structure's order.", "The gradient at Ni1, Ni2, Ni3 and Ni4 is less sure than the known error says. In our repeats of gradients over 0.3 × 10²¹ V/m² that passed our other checks, our DFT code's and VASP's sizes differed by over a quarter at 17 of 48 sites of Ni and 12 of 44 of Ir, against 4% of all others.", "The gradients are those of the magnetic state, whose order, uneven filling of the orbitals or slight distortion can give a site a gradient or an asymmetry that the structure's symmetry forbids. Where it makes a site's atoms differ, the largest is given. An NQR line leaves out the hyperfine field of that order, which would split it."], "caution": "Some of these results are doubtful; see the notes after them.", "values": {"sites": {"V": {"Vzz_1e21_V_per_m2": 0.27, "asymmetry": 0.0, "isotope": "51V", "quadrupole_coupling_size_MHz": 0.336, "highest_NQR_line_MHz": 0.072}, "Ni1": {"Vzz_1e21_V_per_m2": 0.51, "asymmetry": 0.0, "isotope": "61Ni", "quadrupole_coupling_size_MHz": 2.0, "highest_NQR_line_MHz": 1.0}, "Ni2": {"Vzz_1e21_V_per_m2": -2.66, "asymmetry": 0.01, "isotope": "61Ni", "quadrupole_coupling_size_MHz": 10.4, "highest_NQR_line_MHz": 5.2}, "Ni3": {"Vzz_1e21_V_per_m2": -3.53, "asymmetry": 0.0, "isotope": "61Ni", "quadrupole_coupling_size_MHz": 13.8, "highest_NQR_line_MHz": 6.92}, "Ni4": {"Vzz_1e21_V_per_m2": -2.51, "asymmetry": 0.4, "isotope": "61Ni", "quadrupole_coupling_size_MHz": 9.81, "highest_NQR_line_MHz": 5.04}, "Cu": {"Vzz_1e21_V_per_m2": 0.4, "asymmetry": 0.0, "Vzz_axis": "along c", "isotope": "63Cu", "quadrupole_coupling_size_MHz": 2.1, "highest_NQR_line_MHz": 1.05}}}, "structure": {"cell": {"a": 3.513, "c": 10.486}, "sites": [["V", "2g", 0, 0, 0.326], ["Ni", "1c", 0.5, 0.5, 0], ["Ni", "2e", 0, 0.5, 0.5], ["Ni", "2h", 0.5, 0.5, 0.3355], ["Ni", "4i", 0, 0.5, 0.17], ["Cu", "1a", 0, 0, 0]], "relaxed_in": "r²SCAN", "starting_structure": "a calculated one from the Alexandria database"}, "ground_state": {"method": "r²SCAN", "program": "our DFT code", "energy_above_hull_meV_per_atom": 10, "magnetic_order": "ferromagnetic"}, "notes_on_the_results": {"notes": ["At Cu, a coarser mesh of k-points changes the gradient by 12%.", "By Löwdin's projections, Cu's d orbitals hold 9.76 electrons, and dxy + dx²−y² − (dxz + dyz)/2 − dz² is 0.00, with z along the axis of Vzz. These counts move charge from anions to cations, so they compare only between sites with like neighbours, and to about 0.03 electron. A positive imbalance makes Vzz more positive, but uneven p orbitals, which aren't counted, often outweigh it.", "At V, Ni1, Ni2, Ni3 and Ni4, a coarser mesh of k-points may change the gradient by up to a quarter, or by 0.04 × 10²¹ V/m² where it is small.", "The remaining notes are on the crystal's structure and ground state.", "DFT often gives a metal weak moments that the real one lacks, so this one's may not be real."]}, "run_times": {"this_property": ["Our DFT code, r²SCAN single point with electric field gradients, 2 runs (12 atoms, spin-polarised): 59 s (726 k-points) and 91 s (1,352 k-points) on 16 vCPUs (AMD EPYC).", "Our DFT code, r²SCAN single point (12 atoms, 726 k-points, spin-polarised): 59 s on 16 vCPUs (AMD EPYC).", "Together these used 56 vCPU-minutes."]}}